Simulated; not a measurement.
{"formula": "LaZnPO", "space_group": "P4/nmm", "property": "infrared spectrum", "method": {"name": "r²SCAN, from the harmonic vibrations at Γ and the Born charges", "program": "dft", "known_error": "In our tests of r²SCAN on 200 measured infrared and Raman lines of 41 crystals, half of the frequencies were within 1.6% and nine in ten within 7%, soft ones worst, but no intensity was compared with a measurement."}, "notes": ["By symmetry, the optical modes are 2A1g + 2B1g + 4Eg, seen in Raman spectra alone; and 3A2u + 3Eu, seen in infrared spectra alone.", "The lines are at their harmonic, transverse frequencies. Stability away from Γ wasn't calculated. Intensities are areas, averaged over directions and for a mole of the formula as it's written. A relative one has the largest as 100, and is null where symmetry forbids the line. Brackets give the direction of the field that is absorbed. Only the main shares of the kinetic energy are given. A line with no motion named may still stretch bonds."], "caution": "Some of these results are doubtful; see the notes after them.", "values": {"infrared_active_lines": 6, "strongest_line_cm-1": 307, "its_intensity_km_per_mol": 1235, "total_intensity_km_per_mol": 3607, "highest_polar_longitudinal_frequency_cm-1": 547, "lines": [{"frequency_cm-1": 63, "symmetry": "Eu (⊥ c)", "relative_intensity": 3, "raman_active": false, "kinetic_energy": "Zn 51%, La 35%"}, {"frequency_cm-1": 100, "symmetry": "A2u (∥ c)", "relative_intensity": 7, "raman_active": false, "kinetic_energy": "Zn 39%, La 38%, P 22%"}, {"frequency_cm-1": 114, "symmetry": "Eg", "relative_intensity": null, "raman_active": true, "kinetic_energy": "La 73%, Zn 17%"}, {"frequency_cm-1": 125, "symmetry": "Eg", "relative_intensity": null, "raman_active": true, "kinetic_energy": "Zn 56%, La 27%, P 17%"}, {"frequency_cm-1": 128, "symmetry": "B1g", "relative_intensity": null, "raman_active": true, "kinetic_energy": "Zn 100%"}, {"frequency_cm-1": 197, "symmetry": "A1g", "relative_intensity": null, "raman_active": true, "kinetic_energy": "La 99%"}, {"frequency_cm-1": 198, "symmetry": "Eu (⊥ c)", "relative_intensity": 94, "raman_active": false, "kinetic_energy": "P 76%, Zn 23%", "motion": "stretches Zn–P"}, {"frequency_cm-1": 234, "symmetry": "Eg", "relative_intensity": null, "raman_active": true, "kinetic_energy": "P 73%, Zn 27%", "motion": "stretches Zn–P"}, {"frequency_cm-1": 268, "symmetry": "A2u (∥ c)", "relative_intensity": 32, "raman_active": false, "kinetic_energy": "P 57%, Zn 34%", "motion": "stretches Zn–P"}, {"frequency_cm-1": 300, "symmetry": "A1g", "relative_intensity": null, "raman_active": true, "kinetic_energy": "P 99%", "motion": "stretches Zn–P"}, {"frequency_cm-1": 300, "symmetry": "B1g", "relative_intensity": null, "raman_active": true, "kinetic_energy": "O 100%", "motion": "stretches La–O"}, {"frequency_cm-1": 307, "symmetry": "Eu (⊥ c)", "relative_intensity": 100, "raman_active": false, "kinetic_energy": "O 91%", "motion": "stretches La–O"}, {"frequency_cm-1": 444, "symmetry": "Eg", "relative_intensity": null, "raman_active": true, "kinetic_energy": "O 100%", "motion": "stretches La–O"}, {"frequency_cm-1": 457, "symmetry": "A2u (∥ c)", "relative_intensity": 57, "raman_active": false, "kinetic_energy": "O 84%", "motion": "stretches La–O"}]}, "structure": {"origin_choice": 2, "cell": {"a": 4.028, "c": 8.94}, "sites": [["La", "2c", 0.25, 0.25, 0.3608], ["Zn", "2a", 0.75, 0.25, 0], ["P", "2c", 0.25, 0.25, 0.8388], ["O", "2b", 0.75, 0.25, 0.5]], "relaxed_in": "r²SCAN", "starting_structure": "a calculated one from the Materials Project"}, "ground_state": {"method": "r²SCAN", "program": "dft", "energy_above_hull_meV_per_atom": 0, "magnetic_order": "none"}, "notes_on_the_results": {"notes": ["The second strongest line, at 198 cm⁻¹, is 94% as strong as the strongest, so a small error could make them change places.", "The Born charges, as means over directions and each element's atoms, are 4.76 for La, 1.64 for Zn, −3.04 for P and −3.36 for O.", "The remaining notes are on the crystal's structure and ground state.", "At its size, the gap in r²SCAN is typically 20 to 40% too narrow, by our tests, and can be under half the real one."]}, "run_times": {"this_property": ["r²SCAN DFPT Γ-point phonons, permittivity and Born charges with their ground state (8 atoms, 144 k-points, 486-point k-mesh for the density and further k-points of its own for the field's response): 33 s on 16 vCPUs (AMD EPYC)."]}}